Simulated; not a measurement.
{"title": "CH₃* + H* → CH₄(g), at two top atoms that face each other across a trough (In–CH₃ and Sb–H) on InSb(110)", "sort": "recombinative desorption", "process": "epitaxy on InSb from the vapour, or its doping, pretreatment or contamination", "equation": "CH₃* + H* → CH₄(g)", "surface": "InSb(110): unreconstructed, and the face of cleavage rather than the usual one of growth. It is clean but for the reacting site. The site is two top atoms that face each other across a trough (In and Sb), of which the first bears CH₃ and the second H. In the equation, * marks a group on the surface.", "series": [{"series": "recombinative desorption, as the crystal changes (reaction: CH₃* + H* → CH₄(g); face: (110); cover of the other sites: none; site: two top atoms that face each other across a trough)", "what_changes": "the crystal", "here": "InSb, at two top atoms that face each other across a trough (In–CH₃ and Sb–H)"}, {"series": "recombinative desorption, as the reaction changes (crystal: InSb; face: (110); cover of the other sites: none; site: two top atoms that face each other across a trough)", "what_changes": "the reaction", "here": "CH₃* + H* → CH₄(g), at two top atoms that face each other across a trough (In–CH₃ and Sb–H)"}, {"series": "recombinative desorption, as the site changes (reaction: CH₃* + H* → CH₄(g); crystal: InSb; face: (110); cover of the other sites: none)", "what_changes": "the site", "here": "at two top atoms that face each other across a trough (In–CH₃ and Sb–H)"}], "method": {"slab": "The slab has 5 atomic layers, and was built at the bulk's r²SCAN+rVV10 lattice constants. Its lowest layer is held, as is the underside's ending of H. The top's reconstruction and cover were chosen, and weren't tested against others. For this record DFT relaxed all but the 24 held atoms of the slab's 77 (In₃₀Sb₃₀CH₁₆), in a periodic cell of 13.83 by 13.04 Å at 90° (1.80 nm²) that is 27.5 Å high.", "dft": "Plane-wave PAW DFT in our DFT code, with a cutoff of 510 eV (around which the plane waves fade out), a 2×2 mesh of k-points shifted from Γ by 0.5 and 0.5 of a step, Gaussian smearing of 0.02 eV and a dipole correction. Each gas is one molecule in a box, at the same cutoff. Structures were converged on r²SCAN+rVV10's own forces, to 0.03 eV/Å unless a doubt says otherwise, by our optimiser, in which a learned potential only chooses the next point. Each energy is then a single point with a search for lower electronic states, magnetic ones included. The values in HSE06-D3(BJ), rev-vdW-DF2, RPBE and ωB97M-V are such single points on r²SCAN+rVV10's structures, and not those methods' own minima or saddles. RPBE has no dispersion term, so can put a state that dispersion binds, as it does a large adsorbed molecule, far too high.", "search": "Paths were searched with the potential PET-MAD (PET-MAD-S 1.6, learned from r²SCAN without spin), with D3(BJ) added. From 1 choice of reacting atoms it relaxed 96 poses with the bonds half made, tried to climb from 2 of them to saddles, and drove the bonds from 10 other starts, and found 10 paths, repeats included. One of the lowest paths was then tried in DFT. Each saddle has a negative curvature in DFT, and was followed down on both sides. A lower path, or another reaction altogether, may exist.", "zero_point_terms": "They are harmonic, from the vibrations of 13 atoms at and around the reacting bonds, with all the others held. Each is for r²SCAN+rVV10's own states, and needn't suit a method whose value is between others.", "warnings": "The optimiser's points go through the program's interface for dynamics, which can warn of a trajectory's energy whenever the search jumps to an unrelated structure. A real change of electronic state at a given structure shows against its single point, and is then listed as a doubt."}, "known_errors": ["This sort of step missed our check against measurements. Against 6 measured barriers to the desorption of H₂ from Si, Ge and diamond, and of HCl and HBr from Ge, with zero-point terms added and the lowest of our mechanisms for each, r²SCAN+rVV10 was off by 0.33 eV on average (15% of their mean size), and too high in 4. On the same structures the error was 0.34 eV (15%) in HSE06-D3(BJ), 0.43 eV (19%) in rev-vdW-DF2, 0.49 eV (21%) in RPBE. Of 8 differences over 0.3 eV between those cases, r²SCAN+rVV10 had the right sign in 8, and was off by 0.63 eV (39%) on average. Most of the references rest on desorption peaks with an assumed prefactor, and are uncertain by about 15%. The largest misses, on diamond, are each for one mechanism. ", "In 94 random steps of this kind, a second search with two to four times the tries found a path more than 0.1 eV lower, or one with no barrier, in 6, where barriers averaged 1.0 eV. Six slower ones hadn't ended, and neither search can find a mechanism that wasn't among its routes.", "On our structures, mostly of non-metals, VASP's single points repeated 133 of r²SCAN+rVV10's barriers to 0.008 eV on average (1% of their mean size), and 159 reaction energies to 0.012 eV (1%). A finer k-mesh moved such values by under 0.01 eV on average (under 1%), and by 0.17 eV at most.", "Energies are electronic ones, extrapolated to no smearing, with no zero-point, thermal or entropy terms and no spin–orbit coupling. They hold for this slab and coverage, and the slab's size wasn't varied for this case."], "reacting_bonds": {"site_and_mechanism": "the two groups join and leave", "bonds_to_form": ["C74–H73"], "bonds_to_break": ["In8–C74", "Sb10–H73"]}, "outcome": "One saddle was found on the path.", "values": [{"quantity": "barrier", "definition": "The energy of the saddle less that of the surface before the step.", "eV": {"r²SCAN+rVV10": 0.82, "HSE06-D3(BJ)": 0.92, "rev-vdW-DF2": 0.79, "RPBE": 0.92, "ωB97M-V": 1.22}, "agreement": "The slab's 4 methods with dispersion span 0.43 eV, or 52% of r²SCAN+rVV10's value.", "zero_point_term_to_add_eV": {"r²SCAN+rVV10": -0.04}}, {"quantity": "reverse barrier", "definition": "The energy of the saddle less that of the path's end.", "eV": {"r²SCAN+rVV10": 2.08, "HSE06-D3(BJ)": 2.17, "rev-vdW-DF2": 2.01, "RPBE": 2.2, "ωB97M-V": 2.45}, "agreement": "The slab's 4 methods with dispersion span 0.44 eV, or 21% of r²SCAN+rVV10's value.", "zero_point_term_to_add_eV": {"r²SCAN+rVV10": -0.15}}, {"quantity": "reaction energy", "definition": "The energy of the products apart less that of the surface before the step. It's negative where the step releases energy. The surface after is the lowest of 2 relaxed forms.", "eV": {"r²SCAN+rVV10": -1.06, "HSE06-D3(BJ)": -1.0, "rev-vdW-DF2": -1.08, "RPBE": -1.41, "ωB97M-V": -0.99}, "agreement": "The slab's 4 methods with dispersion agree on the sign, and span 0.09 eV, or 8% of r²SCAN+rVV10's value. RPBE, without dispersion, has the same sign as r²SCAN+rVV10.", "zero_point_term_to_add_eV": {"r²SCAN+rVV10": 0.08}}, {"quantity": "reaction energy before anything leaves", "definition": "The energy of the path's end less that of the surface before the step.", "eV": {"r²SCAN+rVV10": -1.25, "HSE06-D3(BJ)": -1.24, "rev-vdW-DF2": -1.22, "RPBE": -1.29, "ωB97M-V": -1.22}, "agreement": "The slab's 4 methods with dispersion agree on the sign, and span 0.03 eV, or 2% of r²SCAN+rVV10's value. RPBE, without dispersion, has the same sign as r²SCAN+rVV10.", "zero_point_term_to_add_eV": {"r²SCAN+rVV10": 0.11}}, {"quantity": "desorption energy of what leaves", "definition": "The energy of the products apart less that of the path's end. It includes the surface's relaxation afterwards, and no barrier to it was searched for.", "eV": {"r²SCAN+rVV10": 0.2, "HSE06-D3(BJ)": 0.24, "rev-vdW-DF2": 0.14, "RPBE": -0.12, "ωB97M-V": 0.23}, "agreement": "The slab's 4 methods with dispersion agree on the sign, and span 0.10 eV, or 50% of r²SCAN+rVV10's value. RPBE, without dispersion, has the opposite sign to r²SCAN+rVV10.", "zero_point_term_to_add_eV": {"r²SCAN+rVV10": -0.03}}], "rate_constants": {"about": "log₁₀ of rates in s⁻¹ over one saddle at one site, by harmonic transition-state theory. Each takes its method's energies, and r²SCAN+rVV10's quantum vibrations of the atoms that the zero-point terms cover, with those under 50 cm⁻¹ raised to that. The spread is that of the methods with dispersion. It isn't the whole error, since tunnelling, other paths, anharmonic motion and the other atoms' entropy are left out. None is given where a barrier is too low for the theory, or from a molecule that the method binds by under 3kT. They haven't been checked against measurements, and aren't rates of growth or etching.", "tables": [{"of": "From the surface before the step over the saddle.", "rates": [{"celsius": 300, "log10_per_second": {"r²SCAN+rVV10": 5.1, "HSE06-D3(BJ)": 4.2, "rev-vdW-DF2": 5.4, "RPBE": 4.3, "ωB97M-V": 1.6}, "spread_in_decades": 3.8}, {"celsius": 400, "log10_per_second": {"r²SCAN+rVV10": 6.1, "HSE06-D3(BJ)": 5.4, "rev-vdW-DF2": 6.4, "RPBE": 5.4, "ωB97M-V": 3.1}, "spread_in_decades": 3.3}, {"celsius": 500, "log10_per_second": {"r²SCAN+rVV10": 6.9, "HSE06-D3(BJ)": 6.3, "rev-vdW-DF2": 7.1, "RPBE": 6.3, "ωB97M-V": 4.3}, "spread_in_decades": 2.8}]}, {"of": "Backwards from the path's end over the saddle. The molecule can desorb instead, so this doesn't rank gases by how readily they react.", "rates": [{"celsius": 300, "log10_per_second": {"r²SCAN+rVV10": -6.4, "HSE06-D3(BJ)": -7.2, "rev-vdW-DF2": null, "RPBE": null, "ωB97M-V": -9.7}}, {"celsius": 400, "log10_per_second": {"r²SCAN+rVV10": null, "HSE06-D3(BJ)": -4.6, "rev-vdW-DF2": null, "RPBE": null, "ωB97M-V": -6.7}}, {"celsius": 500, "log10_per_second": {"r²SCAN+rVV10": null, "HSE06-D3(BJ)": -2.6, "rev-vdW-DF2": null, "RPBE": null, "ωB97M-V": -4.4}}]}]}, "states": {"about": "All of these are r²SCAN+rVV10's, unless a key names another method. An atom's number is its place in the cell, and a bonded neighbour is any atom within about 1.3 times the sum of the covalent radii, which at a saddle can be a mere contact. Energies count from the surface before the step, with any arriving gas far away. An imaginary wavenumber is from DFT's curvature along a direction that the optimiser's model gave, so its size is a lower limit. Stiff vibrations are the harmonic ones above 1300 cm⁻¹, of the atoms around the reacting bonds alone. A slab's gap and edges are those of the whole thin slab at its k-points, surface states and underside included, so they aren't the material's own. Those points omit Γ, so they can overstate even the slab's gap, and serve only to compare states. Where a molecule has no bound empty level, its LUMO is a state of its box. The dipole is the whole cell's, and is positive where its positive end is on top.", "in_order": [{"state": "the surface before the step", "is": "a minimum", "energy_eV": 0.0, "lengths_Å": {"C74–H73": 3.59, "In8–C74": 2.19, "Sb10–H73": 1.7}, "stiff_vibrations_per_cm": [1443, 1445, 1949, 3020, 3114, 3122], "bonded_neighbours_Å": {"In8": "C74 2.19, Sb5 2.87, Sb4 2.87, Sb20 2.88", "Sb10": "H73 1.70, In1 2.86, In2 2.86, In22 2.88", "H73": "Sb10 1.70", "C74": "H76 1.09, H77 1.09, H75 1.09, In8 2.19"}, "bader_charges_e": {"In8": 0.72, "Sb10": -0.12, "H73": -0.27, "C74": -0.36}, "gap_eV": {"r²SCAN+rVV10": 1.42, "HSE06-D3(BJ)": 1.74}, "band_edges_from_the_vacuum_eV": {"r²SCAN+rVV10": {"highest_filled": -5.01, "lowest_empty": -3.59}, "HSE06-D3(BJ)": {"highest_filled": -5.14, "lowest_empty": -3.4}}, "dipole_e_Å": 0.24}, {"state": "the path's start", "is": "a minimum", "energy_eV": 0.0, "lengths_Å": {"C74–H73": 3.62, "In8–C74": 2.19, "Sb10–H73": 1.7}}, {"state": "the saddle", "is": "a saddle", "energy_eV": 0.82, "lengths_Å": {"C74–H73": 1.66, "In8–C74": 2.39, "Sb10–H73": 1.91}, "angles_deg": {"In8–C74–H73": 146, "Sb10–H73–C74": 154}, "imaginary_wavenumber_per_cm": 1054, "stiff_vibrations_per_cm": [1361, 1408, 3059, 3229, 3238], "bonded_neighbours_Å": {"In8": "C74 2.39, Sb4 2.86, Sb20 2.86, Sb5 2.87", "Sb10": "H73 1.91, In2 2.82, In1 2.86, In22 2.88", "H73": "Sb10 1.91", "C74": "H77 1.08, H76 1.08, H75 1.08, In8 2.39"}, "bader_charges_e": {"In8": 0.64, "Sb10": -0.34, "H73": -0.01, "C74": -0.39}, "gap_eV": {"r²SCAN+rVV10": 1.42, "HSE06-D3(BJ)": 1.72}, "dipole_e_Å": 0.36}, {"state": "the path's end", "is": "a minimum", "energy_eV": -1.25, "lengths_Å": {"C74–H73": 1.09, "In8–C74": 3.31, "Sb10–H73": 4.24}, "bonded_neighbours_Å": {"In8": "Sb20 2.80, Sb5 2.81, Sb4 2.81", "Sb10": "In1 2.81, In2 2.81, In22 2.85", "H73": "C74 1.09", "C74": "H73 1.09, H76 1.09, H77 1.09, H75 1.09"}, "bader_charges_e": {"In8": 0.51, "Sb10": -0.42, "H73": 0.02, "C74": -0.03}, "gap_eV": {"r²SCAN+rVV10": 1.45, "HSE06-D3(BJ)": 1.76}, "dipole_e_Å": 0.33}, {"state": "the surface after the step", "is": "a minimum", "bonded_neighbours_Å": {"In8": "Sb20 2.80, Sb5 2.81, Sb4 2.81", "Sb10": "In2 2.81, In1 2.81, In22 2.84"}, "bader_charges_e": {"In8": 0.47, "Sb10": -0.42}, "gap_eV": {"r²SCAN+rVV10": 1.44, "HSE06-D3(BJ)": 1.75}, "band_edges_from_the_vacuum_eV": {"r²SCAN+rVV10": {"highest_filled": -5.04, "lowest_empty": -3.59}, "HSE06-D3(BJ)": {"highest_filled": -5.16, "lowest_empty": -3.41}}, "dipole_e_Å": 0.25}, {"state": "the leaving gas", "is": "a molecule of CH₄", "lengths_Å": {"C74–H73": 1.09}, "bonded_neighbours_Å": {"H73": "C74 1.09", "C74": "H75 1.09, H76 1.09, H77 1.09, H73 1.09"}, "bader_charges_e": {"H73": -0.01, "C74": 0.02}, "homo_lumo_gap_eV": {"r²SCAN+rVV10": 9.73, "HSE06-D3(BJ)": 10.18}}]}, "structures": {"about": "Positions in Å of the reacting groups and the atoms that hold them, with the vacuum along +z. The slab is periodic in its plane, so two bonded atoms may be printed a cell apart. The minima and saddles are r²SCAN+rVV10's.", "the path's start": "In1 -0.29 12.62 16.05; In2 4.91 12.62 16.07; Sb4 2.35 4.52 16.99; Sb5 6.87 4.51 16.97; In8 4.61 6.27 16.79; Sb10 2.31 11.48 16.38; Sb20 4.64 7.91 14.43; In22 2.38 9.56 14.22; H73 2.30 10.44 17.72; C74 4.57 7.71 18.44; H75 3.72 8.37 18.32; H76 4.49 7.18 19.39; H77 5.49 8.30 18.44", "the saddle": "In1 -0.14 12.47 16.11; In2 4.80 12.52 16.07; Sb4 2.29 4.50 16.96; Sb5 6.83 4.65 17.03; In8 4.50 6.28 16.60; Sb10 2.37 11.23 16.69; Sb20 4.62 7.95 14.28; In22 2.39 9.67 14.27; H73 2.96 9.68 17.64; C74 3.73 8.21 17.77; H75 2.83 8.03 17.20; H76 3.67 8.08 18.84; H77 4.52 8.83 17.37", "the path's end": "In1 0.00 12.45 16.09; In2 4.61 12.45 16.10; Sb4 2.30 4.54 16.93; Sb5 6.92 4.54 16.92; In8 4.61 5.93 16.12; Sb10 2.30 11.08 16.92; Sb20 4.61 8.06 14.31; In22 2.31 9.71 14.43; H73 4.67 8.70 19.52; C74 4.65 7.92 18.76; H75 3.77 8.06 18.14; H76 4.62 6.94 19.25; H77 5.56 8.01 18.16"}, "run_times": ["relaxations with the learned potential PET-MAD and D3(BJ) (77 atoms): 51 s on 8 vCPUs (AMD EPYC).", "search for the step's paths with the learned potential PET-MAD and D3(BJ) (77 atoms): 672 s on 16 vCPUs (Intel Xeon).", "r²SCAN+rVV10 relaxation in our DFT code, with the learned potential PET-MAD choosing the steps, 3 runs (72 to 77 atoms): 122 to 266 s each on 16 vCPUs (AMD EPYC, Intel Xeon).", "r²SCAN+rVV10 single point in our DFT code, with a search for lower electronic states, 7 runs (72 to 77 atoms): 139 to 415 s each on 16 vCPUs (AMD EPYC, AMD EPYC 9755, Intel Xeon, Intel Xeon Platinum 8488C).", "r²SCAN+rVV10 search for saddles and their ends in our DFT code, with the learned potential PET-MAD choosing the steps (77 atoms): 1,413 s on 16 vCPUs (Intel Xeon).", "r²SCAN+rVV10 relaxation of a molecule in our DFT code, with the learned potential PET-MAD choosing the steps (5 atoms): 23 s on 8 vCPUs (Intel Xeon).", "r²SCAN+rVV10 single point of a molecule in our DFT code, with a search for lower electronic states (5 atoms): 20 s on 8 vCPUs (AMD EPYC 9755).", "rev-vdW-DF2 single point of a molecule in our DFT code, with a search for lower electronic states (5 atoms): 19 s on 8 vCPUs (AMD EPYC 9755).", "RPBE single point of a molecule in our DFT code, with a search for lower electronic states (5 atoms): 8 s on 8 vCPUs (AMD EPYC 9755).", "HSE06-D3(BJ) single point of a molecule in our DFT code, with a search for lower electronic states (5 atoms): 16 s on 8 vCPUs (AMD EPYC 9755).", "ωB97M-V single point of a molecule in our DFT code, with a search for lower electronic states (5 atoms): 59 s on 8 vCPUs (AMD EPYC 9755).", "rev-vdW-DF2 single point in our DFT code, with a search for lower electronic states (77 atoms): 233 s on 16 vCPUs (AMD EPYC 9755).", "RPBE single point in our DFT code, with a search for lower electronic states (77 atoms): 188 s on 16 vCPUs (Intel Xeon 6975P-C).", "HSE06-D3(BJ) single point in our DFT code, with a search for lower electronic states (77 atoms): 27 s on one H100.", "ωB97M-V single point in our DFT code, with a search for lower electronic states (77 atoms): 96 s on one H100.", "rev-vdW-DF2 single points on 3 structures in our DFT code, with a search for lower electronic states (77 atoms): 680 s on 16 vCPUs (AMD EPYC 9755).", "RPBE single points on 3 structures in our DFT code, with a search for lower electronic states (77 atoms): 464 s on 16 vCPUs (Intel Xeon 6975P-C).", "HSE06-D3(BJ) single points on 3 structures in our DFT code, with a search for lower electronic states (77 atoms): 79 s on one H100.", "ωB97M-V single points on 3 structures in our DFT code, with a search for lower electronic states (77 atoms): 273 s on one H100.", "r²SCAN+rVV10 force constants by finite differences in our DFT code, 4 runs (72 to 77 atoms): 1,746 to 5,227 s each on 16 vCPUs (Intel Xeon, Intel Xeon Platinum 8259CL, Intel Xeon Platinum 8488C).", "r²SCAN+rVV10 force constants by finite differences in our DFT code (5 atoms): 106 s on 8 vCPUs (AMD EPYC 9755)."]}